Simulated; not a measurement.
{"material": "NiAl(110) on ZrO₂(100) (polar orthorhombic hafnia structure)", "family": "metal films on oxides and halides", "design": {"metal": "NiAl(110)", "substrate": "o-ZrO2(100)"}, "interface": "NiAl(110) on ZrO₂(100) (polar orthorhombic hafnia structure)", "metal_structure": "caesium chloride", "model": "A clean film on a clean face, at 0 K. It is strained to a common cell with at least six of its atoms to a layer, and never to a smaller one or a multiple of that, even where the two lattices match, so it usually meets the face at many different sites. The work of adhesion is the work to part them, or twice the metal's surface energy if that is less. The contact angle follows from it by the Young–Dupré equation.", "method": "r²SCAN+rVV10 with PAW at 450 eV, in the DFT code. The learned potential PET-MAD searched for the face's reconstruction and the film's placing, and DFT relaxed the lowest that it found, with the ceramic's lower half held and the film's outer layers rigid. There is no dipole correction. Each material's crystal and surface energy, and an insulator's band edges, were calculated once beforehand, and aren't among this design's timed runs.", "check_against_measurements": {"summary": "The work of adhesion was compared with published wetting, mostly read at second hand (Harding 1970, Ogino 1973, Li 1992, Gladkikh 2015, and others). Nearly all is of liquid drops, whose works were divided by 0.78, the median ratio of the liquids' measured tensions to the calculated surface energies. On 46 pairs, changes were 0.73 J/m² off, against 0.84 for predicting none, but changes of substrate alone were no better than predicting none, and Fe, Co and Ni on silica came out about 1 J/m² too low. So the least change is supported only for a change of metal. A single contact angle, fitted to all pairs, does better, at 0.60. Pairs that reacted in the laboratory were left out, though some are allowed here, such as Ti on MgO. The angle was not scored, and the height and the barrier are unchecked. Three pairs that were found later, on Y₂O₃ and BaTiO₃, were missed by 0.4 to 0.6 J/m², and leave those figures nearly as they are. Only 16 of the listed crystals were compared, so the rest are unchecked, as are films of Sb, Bi and compounds.", "properties": {"work of adhesion": {"bar": "missed, with an error in a change of 0.73 J/m² where at most 0.45 was allowed, and 73% of signs right where 80% were needed", "least_change_taken_as_resolved": "0.8 J/m²"}}, "failed": {"a work of adhesion's change between two substrates": "an error in a change of 0.68 J/m², against a bar of 0.45 and 0.60 for predicting no change"}}, "warnings": ["The film is perfectly ordered, and none of its elements is let gather at a face. Its contact angle is only formal."], "work_of_adhesion_J_per_m2": 1.16, "work_to_part_J_per_m2": 1.16, "work_to_part_before_sides_relax_J_per_m2": 2.21, "work_to_part_by_PET_MAD_J_per_m2": 0.81, "contact_angle_degrees": 115, "metal_surface_energy_J_per_m2": 2.0, "ceramic_surface_energy_mean_of_both_faces_J_per_m2": 1.82, "first_layer_above_highest_ceramic_atom_angstrom": 1.69, "first_layer_to_nearest_ceramic_atom": {"Al–O": {"least_angstrom": 1.81, "mean_angstrom": 2.11}, "Al–Zr": {"least_angstrom": 2.99, "mean_angstrom": 3.19}, "Ni–O": {"least_angstrom": 2.05, "mean_angstrom": 2.79}, "Ni–Zr": {"least_angstrom": 2.73, "mean_angstrom": 3.14}}, "in_the_top_angstrom_of_a_cell_of_the_bare_face": "2 O and 1 Zr", "area_angstrom2": 102.9, "film_principal_strains": [0.0227, -0.0314], "angle_as_laid_between_film_shortest_in_plane_bond_and_face_shortest_repeat_degrees": 0.0, "k_mesh": [5, 2, 1], "electron_barrier_with_HSE06_edges_eV": 1.27, "ceramic_HSE06_gap_on_its_mesh_eV": 5.52, "barrier_range_over_the_middle_atoms_eV": 0.54, "barrier_definition": "The bulk's HSE06 conduction edge, lined up on the electrostatic potential at the slab's middle atoms, less the slab's r²SCAN+rVV10 Fermi level. The range is the span of those atoms' line-ups. That span is between single sites of a thin, relaxed slab, and isn't the mean's error. In 173 test designs the innermost atoms alone moved the mean by at most about 0.25 eV.", "bulk_HSE06_and_r2SCAN_edges_seconds_on_16_CPUs": 137, "crystals": ["ZrO₂ is indexed in Pca21, with a = 5.271 Å, b = 5.061 Å, c = 5.084 Å, as DFT relaxed it. It started from the Materials Project's entry mp-556605, which PET-MAD relaxed first.", "NiAl is indexed in Pm-3m, with a = 2.857 Å, as DFT relaxed it. It started from the Crystallography Open Database's entry 9008802, which PET-MAD relaxed first."], "structure_relaxed_by_PET_MAD": {"cell_angstrom": [[5.061, 0.0, 0.0], [0.0, 20.337, 0.0], [0.0, 0.0, 28.961]], "elements": ["O", "O", "O", "O", "O", "O", "O", "O", "Zr", "Zr", "Zr", "Zr", "Zr", "Zr", "Zr", "Zr", "O", "O", "O", "O", "O", "O", "O", "O", "O", "O", "O", "O", "O", "O", "O", "O", "Zr", "Zr", "Zr", "Zr", "Zr", "Zr", "Zr", "Zr", "O", "O", "O", "O", "O", "O", "O", "O", "O", "O", "O", "O", "O", "O", "O", "O", "Zr", "Zr", "Zr", "Zr", "Zr", "Zr", "Zr", "Zr", "O", "O", "O", "O", "O", "O", "O", "O", "O", "O", "O", "O", "O", "O", "O", "O", "Zr", "Zr", "Zr", "Zr", "Zr", "Zr", "Zr", "Zr", "O", "O", "O", "O", "O", "O", "O", "O", "Al", "Al", "Al", "Al", "Al", "Al", "Al", "Al", "Al", "Ni", "Ni", "Ni", "Ni", "Ni", "Ni", "Ni", "Ni", "Ni", "Al", "Al", "Al", "Al", "Al", "Al", "Al", "Al", "Al", "Ni", "Ni", "Ni", "Ni", "Ni", "Ni", "Ni", "Ni", "Ni", "Al", "Al", "Al", "Al", "Al", "Al", "Al", "Al", "Al", "Ni", "Ni", "Ni", "Ni", "Ni", "Ni", "Ni", "Ni", "Ni", "Al", "Al", "Al", "Al", "Al", "Al", "Al", "Al", "Al", "Ni", "Ni", "Ni", "Ni", "Ni", "Ni", "Ni", "Ni", "Ni"], "positions_angstrom": [[0.03, 1.287, 5.5], [0.03, 6.371, 5.5], [0.03, 11.456, 5.5], [0.03, 16.54, 5.5], [2.5, 4.002, 5.714], [2.5, 9.087, 5.714], [2.5, 14.171, 5.714], [2.5, 19.255, 5.714], [1.214, 2.564, 6.45], [1.214, 7.648, 6.45], [1.214, 12.732, 6.45], [1.214, 17.817, 6.45], [3.838, 5.182, 6.616], [3.838, 10.267, 6.616], [3.838, 15.351, 6.616], [3.838, 0.098, 6.616], [2.753, 1.661, 7.29], [2.753, 6.746, 7.29], [2.753, 11.83, 7.29], [2.753, 16.914, 7.29], [0.113, 3.856, 7.591], [0.113, 8.94, 7.591], [0.113, 14.025, 7.591], [0.113, 19.109, 7.591], [0.116, 1.322, 8.09], [0.116, 6.406, 8.09], [0.116, 11.491, 8.09], [0.116, 16.575, 8.09], [2.794, 4.3, 8.458], [2.794, 9.384, 8.458], [2.794, 14.468, 8.458], [2.794, 19.553, 8.458], [3.843, 2.582, 9.055], [3.843, 7.666, 9.055], [3.843, 12.75, 9.055], [3.843, 17.835, 9.055], [1.164, 5.119, 9.337], [1.164, 10.203, 9.337], [1.164, 15.288, 9.337], [1.164, 0.035, 9.337], [2.177, 1.831, 9.902], [2.177, 6.916, 9.902], [2.177, 12.0, 9.902], [2.177, 17.084, 9.902], [4.868, 3.814, 10.425], [4.868, 8.898, 10.425], [4.868, 13.982, 10.425], [4.868, 19.066, 10.425], [4.868, 1.271, 10.615], [4.868, 6.356, 10.615], [4.868, 11.44, 10.615], [4.868, 16.524, 10.615], [2.211, 4.299, 11.138], [2.184, 9.375, 11.153], [2.173, 14.554, 11.131], [2.19, 19.655, 11.215], [1.294, 2.456, 11.689], [1.095, 7.658, 11.617], [1.146, 12.846, 11.687], [1.178, 17.816, 11.69], [3.935, 4.985, 11.904], [3.812, 10.252, 11.948], [3.837, 15.327, 12.001], [3.901, 0.023, 12.019], [2.966, 1.838, 12.642], [2.599, 6.632, 12.629], [2.621, 11.806, 12.602], [2.844, 17.09, 12.647], [0.33, 3.811, 12.968], [-0.024, 8.886, 13.011], [-0.102, 13.885, 12.978], [0.073, 19.001, 12.936], [0.295, 1.278, 13.547], [0.032, 6.401, 13.2], [-0.189, 11.28, 13.598], [0.154, 16.467, 13.447], [3.128, 4.341, 13.794], [2.598, 9.288, 13.864], [2.498, 14.212, 13.683], [2.987, 19.664, 13.97], [4.223, 2.753, 14.511], [3.66, 7.626, 14.189], [3.522, 12.619, 14.419], [3.95, 17.9, 14.443], [1.448, 5.29, 14.173], [0.908, 9.952, 14.72], [1.081, 15.154, 14.693], [1.483, 0.204, 14.885], [2.515, 2.038, 15.306], [2.286, 6.714, 15.347], [1.861, 11.695, 15.28], [2.698, 16.421, 15.223], [0.393, 4.314, 15.558], [-0.151, 8.211, 15.699], [-0.316, 13.875, 15.456], [0.629, 18.71, 15.35], [4.604, 7.127, 17.317], [6.073, 4.689, 17.283], [7.913, 9.374, 17.46], [4.557, 13.868, 17.257], [6.446, 11.693, 17.106], [7.892, 16.164, 17.043], [4.358, 20.565, 17.376], [6.025, 18.342, 17.112], [7.767, 22.744, 17.151], [7.174, 6.982, 17.405], [3.556, 4.756, 17.524], [5.451, 9.457, 17.396], [7.101, 13.965, 17.575], [3.892, 11.544, 17.483], [5.36, 16.115, 17.537], [6.918, 20.52, 17.591], [3.514, 18.374, 17.556], [5.221, 22.709, 17.477], [6.238, 8.168, 19.374], [7.858, 5.904, 19.432], [4.554, 10.436, 19.451], [6.192, 14.975, 19.473], [7.948, 12.697, 19.4], [4.465, 17.22, 19.435], [6.1, 21.716, 19.464], [7.834, 19.462, 19.502], [4.454, 23.966, 19.41], [5.349, 5.894, 19.334], [6.964, 23.946, 19.334], [3.721, 8.169, 19.361], [5.429, 12.709, 19.354], [7.06, 10.469, 19.435], [3.68, 14.978, 19.387], [5.299, 19.448, 19.411], [7.0, 17.216, 19.363], [3.55, 21.722, 19.43], [4.492, 7.041, 21.44], [6.179, 4.782, 21.44], [7.866, 9.301, 21.44], [4.492, 13.82, 21.44], [6.179, 11.561, 21.44], [7.866, 16.08, 21.44], [4.492, 20.599, 21.44], [6.179, 18.34, 21.44], [7.866, 22.859, 21.44], [7.023, 7.041, 21.44], [3.649, 4.782, 21.44], [5.336, 9.301, 21.44], [7.023, 13.82, 21.44], [3.649, 11.561, 21.44], [5.336, 16.08, 21.44], [7.023, 20.599, 21.44], [3.649, 18.34, 21.44], [5.336, 22.859, 21.44], [6.179, 8.171, 23.461], [7.866, 5.911, 23.461], [4.492, 10.431, 23.461], [6.179, 14.95, 23.461], [7.866, 12.69, 23.461], [4.492, 17.21, 23.461], [6.179, 21.729, 23.461], [7.866, 19.47, 23.461], [4.492, 23.989, 23.461], [5.336, 5.911, 23.461], [7.023, 23.989, 23.461], [3.648, 8.171, 23.461], [5.336, 12.69, 23.461], [7.023, 10.431, 23.461], [3.648, 14.95, 23.461], [5.336, 19.47, 23.461], [7.023, 17.21, 23.461], [3.648, 21.729, 23.461]]}, "structure_relaxed_by_DFT": {"cell_angstrom": [[5.061, 0.0, 0.0], [0.0, 20.337, 0.0], [0.0, 0.0, 28.961]], "elements": ["O", "O", "O", "O", "O", "O", "O", "O", "Zr", "Zr", "Zr", "Zr", "Zr", "Zr", "Zr", "Zr", "O", "O", "O", "O", "O", "O", "O", "O", "O", "O", "O", "O", "O", "O", "O", "O", "Zr", "Zr", "Zr", "Zr", "Zr", "Zr", "Zr", "Zr", "O", "O", "O", "O", "O", "O", "O", "O", "O", "O", "O", "O", "O", "O", "O", "O", "Zr", "Zr", "Zr", "Zr", "Zr", "Zr", "Zr", "Zr", "O", "O", "O", "O", "O", "O", "O", "O", "O", "O", "O", "O", "O", "O", "O", "O", "Zr", "Zr", "Zr", "Zr", "Zr", "Zr", "Zr", "Zr", "O", "O", "O", "O", "O", "O", "O", "O", "Al", "Al", "Al", "Al", "Al", "Al", "Al", "Al", "Al", "Ni", "Ni", "Ni", "Ni", "Ni", "Ni", "Ni", "Ni", "Ni", "Al", "Al", "Al", "Al", "Al", "Al", "Al", "Al", "Al", "Ni", "Ni", "Ni", "Ni", "Ni", "Ni", "Ni", "Ni", "Ni", "Al", "Al", "Al", "Al", "Al", "Al", "Al", "Al", "Al", "Ni", "Ni", "Ni", "Ni", "Ni", "Ni", "Ni", "Ni", "Ni", "Al", "Al", "Al", "Al", "Al", "Al", "Al", "Al", "Al", "Ni", "Ni", "Ni", "Ni", "Ni", "Ni", "Ni", "Ni", "Ni"], "positions_angstrom": [[0.03, 1.287, 5.5], [0.03, 6.371, 5.5], [0.03, 11.456, 5.5], [0.03, 16.54, 5.5], [2.5, 4.002, 5.714], [2.5, 9.087, 5.714], [2.5, 14.171, 5.714], [2.5, 19.255, 5.714], [1.214, 2.564, 6.45], [1.214, 7.648, 6.45], [1.214, 12.732, 6.45], [1.214, 17.817, 6.45], [3.838, 5.182, 6.616], [3.838, 10.267, 6.616], [3.838, 15.351, 6.616], [3.838, 0.098, 6.616], [2.753, 1.661, 7.29], [2.753, 6.746, 7.29], [2.753, 11.83, 7.29], [2.753, 16.914, 7.29], [0.113, 3.856, 7.591], [0.113, 8.94, 7.591], [0.113, 14.025, 7.591], [0.113, 19.109, 7.591], [0.116, 1.322, 8.09], [0.116, 6.406, 8.09], [0.116, 11.491, 8.09], [0.116, 16.575, 8.09], [2.794, 4.3, 8.458], [2.794, 9.384, 8.458], [2.794, 14.468, 8.458], [2.794, 19.553, 8.458], [3.843, 2.582, 9.055], [3.843, 7.666, 9.055], [3.843, 12.75, 9.055], [3.843, 17.835, 9.055], [1.164, 5.119, 9.337], [1.164, 10.203, 9.337], [1.164, 15.288, 9.337], [1.164, 0.035, 9.337], [2.177, 1.831, 9.902], [2.177, 6.916, 9.902], [2.177, 12.0, 9.902], [2.177, 17.084, 9.902], [4.868, 3.814, 10.425], [4.868, 8.898, 10.425], [4.868, 13.982, 10.425], [4.868, 19.066, 10.425], [4.868, 1.271, 10.615], [4.868, 6.356, 10.615], [4.868, 11.44, 10.615], [4.868, 16.524, 10.615], [2.21, 4.307, 11.107], [2.183, 9.385, 11.126], [2.173, 14.552, 11.112], [2.189, 19.658, 11.182], [1.269, 2.467, 11.711], [1.086, 7.669, 11.635], [1.126, 12.854, 11.72], [1.158, 17.819, 11.719], [3.927, 4.99, 11.922], [3.792, 10.269, 11.982], [3.812, 15.336, 12.04], [3.879, 0.032, 12.04], [2.936, 1.839, 12.608], [2.594, 6.632, 12.595], [2.64, 11.849, 12.584], [2.843, 17.108, 12.621], [0.34, 3.844, 12.959], [-0.017, 8.904, 12.991], [-0.072, 13.932, 12.972], [0.101, 19.049, 12.935], [0.272, 1.32, 13.54], [0.028, 6.415, 13.172], [-0.176, 11.305, 13.595], [0.156, 16.497, 13.444], [3.13, 4.366, 13.797], [2.617, 9.334, 13.829], [2.528, 14.245, 13.68], [2.972, 19.656, 13.941], [4.243, 2.806, 14.555], [3.664, 7.649, 14.156], [3.522, 12.623, 14.452], [3.972, 17.931, 14.478], [1.451, 5.337, 14.182], [0.904, 9.948, 14.732], [1.1, 15.173, 14.705], [1.485, 0.237, 14.856], [2.537, 2.028, 15.291], [2.26, 6.794, 15.297], [1.862, 11.679, 15.26], [2.689, 16.472, 15.212], [0.404, 4.369, 15.544], [-0.149, 8.116, 15.65], [-0.28, 13.861, 15.447], [0.624, 18.757, 15.358], [4.64, 7.156, 17.276], [6.096, 4.675, 17.273], [7.911, 9.404, 17.425], [4.546, 13.891, 17.238], [6.451, 11.726, 17.08], [7.922, 16.174, 17.023], [4.374, 20.563, 17.352], [6.05, 18.349, 17.103], [7.765, 22.757, 17.134], [7.207, 6.98, 17.339], [3.562, 4.749, 17.472], [5.449, 9.541, 17.397], [7.101, 13.992, 17.518], [3.905, 11.563, 17.448], [5.374, 16.122, 17.485], [6.941, 20.528, 17.56], [3.514, 18.395, 17.512], [5.209, 22.702, 17.409], [6.261, 8.187, 19.319], [7.869, 5.924, 19.376], [4.553, 10.458, 19.422], [6.194, 14.99, 19.419], [7.964, 12.718, 19.334], [4.472, 17.234, 19.372], [6.104, 21.732, 19.408], [7.839, 19.469, 19.458], [4.463, 23.975, 19.354], [5.355, 5.911, 19.266], [6.968, 23.957, 19.299], [3.749, 8.183, 19.294], [5.448, 12.726, 19.294], [7.072, 10.505, 19.397], [3.68, 15.0, 19.353], [5.308, 19.453, 19.358], [7.009, 17.226, 19.302], [3.545, 21.737, 19.376], [4.496, 7.055, 21.383], [6.183, 4.795, 21.383], [7.87, 9.314, 21.383], [4.496, 13.834, 21.383], [6.183, 11.574, 21.383], [7.87, 16.094, 21.383], [4.496, 20.613, 21.383], [6.183, 18.353, 21.383], [7.87, 22.873, 21.383], [7.027, 7.055, 21.383], [3.653, 4.795, 21.383], [5.34, 9.314, 21.383], [7.027, 13.834, 21.383], [3.653, 11.574, 21.383], [5.34, 16.094, 21.383], [7.027, 20.613, 21.383], [3.653, 18.353, 21.383], [5.34, 22.873, 21.383], [6.184, 8.185, 23.403], [7.871, 5.925, 23.403], [4.496, 10.444, 23.403], [6.184, 14.964, 23.403], [7.871, 12.704, 23.403], [4.496, 17.223, 23.403], [6.184, 21.743, 23.403], [7.871, 19.483, 23.403], [4.496, 24.002, 23.403], [5.34, 5.925, 23.403], [7.027, 24.002, 23.403], [3.653, 8.185, 23.403], [5.34, 12.704, 23.403], [7.027, 10.444, 23.403], [3.653, 14.964, 23.403], [5.34, 19.483, 23.403], [7.027, 17.223, 23.403], [3.653, 21.743, 23.403]]}, "run_times": ["search of a film's placings with PET-MAD (168 atoms): 153 s on 16 vCPUs (Intel Xeon).", "r²SCAN+rVV10 relaxation of a slab, 5 runs (72 to 168 atoms): 69 to 848 s each on 16 vCPUs (AMD EPYC, Intel Xeon).", "r²SCAN+rVV10 levels of a slab (168 atoms): 136 s on 16 vCPUs (AMD EPYC)."]}